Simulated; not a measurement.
{"formula": "Mg2Rh5GeSi2", "space_group": "P4/mbm", "property": "Bader charges", "method": {"name": "r²SCAN, with Bader's analysis of the density", "program": "our DFT code", "known_error": "In our tests on over 100 crystals, our DFT code's and VASP's mean charges of an element differed by 0.01 e in the median, and by about 0.3 e at most, in perchlorates, where our DFT code's match a calculation with all the electrons."}, "notes": ["Sites are numbered by element in the order of the structure's list, and are given only where an element's atoms differ by 0.05 e or more.", "A Bader charge is not an oxidation state: in a salt it's usually smaller, and in an alloy it also counts how the atoms share the space.", "Our own script averages the atoms' charges, and gives any maximum of the density on a bond between two like atoms of a non-metal or metalloid to those atoms.", "Electrons between the atoms, as in an electride, count as an atom's unless the density has a maximum there."], "structure": {"cell": {"a": 9.402, "c": 3.295}, "sites": [["Mg", "4g", 0.1705, 0.6705, 0], ["Rh", "2c", 0, 0.5, 0.5], ["Rh", "8j", 0.0741, 0.2029, 0.5], ["Ge", "2a", 0, 0, 0], ["Si", "4g", 0.3707, 0.8707, 0]], "relaxed_in": "r²SCAN", "starting_structure": "a calculated one from the Alexandria database"}, "values": {"mean_charges_e": {"Mg": 1.65, "Rh": -1.03, "Ge": 0.23, "Si": 0.8}, "charges_of_unlike_sites_e": {"Rh1": -1.28, "Rh2": -0.96}, "mean_basin_volumes_Å3": {"Mg": 5.6, "Rh": 19.8, "Ge": 14.4, "Si": 10.5}}, "ground_state": {"method": "r²SCAN", "program": "our DFT code", "energy_above_hull_meV_per_atom": 20, "magnetic_order": "none"}, "run_times": {"this_property": ["Our DFT code, r²SCAN single point with Bader charges (20 atoms, 324 k-points): 26 s on 16 vCPUs (Intel Xeon)."]}}